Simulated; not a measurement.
{"material": "amorphous TaYO₄ on GaSb", "family": "amorphous insulators on silicon, germanium and other cubic channels", "design": {"channel": "GaSb", "host": "Y", "guest": "Ta", "share": 0.5, "nitrogen": 0}, "what": "one periodic stack of amorphous TaYO₄ and GaSb(001), with two interfaces", "formula": "Ga48Ta25Y25O112Sb40", "method": "A stack is periodic, with two abrupt interfaces on GaSb(001), and has no native oxide, interlayer, hydrogen or fixed charge. Both of the channel's faces end in Ga. The insulator has just enough extra anions to take the electrons of the faces' cut bonds. The insulator was melted and quenched between the faces by the learned potential PET-MAD, with every mass set to 25 u, under restraints that keep the channel whole, its back bonds free of anions, the anions apart and the film unpolarised. Then r²SCAN relaxed it for up to about eight steps at one k-point, with the channel's inner planes held, and lined up the two sides by the potentials at their atoms. The insulator's edges are medians over 6 cells of the glass alone, which PET-MAD quenched and r²SCAN relaxed. They are from PBE0 with 1/ε∞ of exact exchange, in one snapshot of PET-MAD's zero-point and 300 K vibrations. The channel's edges are HSE06's at r²SCAN's lattice, with the valence edge raised as spin–orbit coupling raises r²SCAN's. The code is our DFT code, but for the channel's lattice and spin–orbit shift and the glass's ε∞, which are VASP's.", "check_against_measurements": {"summary": "This method failed its check, against internal photoemission from one group on 12 channels and photoemission from seven groups on silicon. Between channels, a change in the insulator's conduction edge over the channel's valence edge was 0.68 eV off (root mean square), where 0.5 was allowed and predicting no change gives 0.70. A change of insulator was 0.69 eV off for electrons, against 0.64, and 0.87 for holes, against 0.92. Without silica, both were about twice as far off as predicting no change. Against internal photoemission, the conduction edges of insulators other than silica lay 0.5 eV too low on silicon, on average, and 0.5 eV too high on germanium. Barriers for holes were 0.7 eV too high on average, and Al₂O₃'s and HfO₂'s on silicon 0.9 to 2.3 eV too high. Nine of the alloy channels weren't compared, SiGe among them. The channel's gap, which the barrier for electrons subtracts, is unchecked, as are the density, the permittivity and the bonds.", "properties": {}}, "caveats": ["The potential feels no long-range field, and it sets where the ions near the interface end up, and so the interface's dipole. Melting eight pairs again in r²SCAN moved their mean barriers by up to 0.7 eV, and the standard errors leave that out.", "A stack has a gap if r²SCAN gives it over 0.3 eV at its one k-point. The others are averaged in, and the mean is unsound if they are the majority.", "By our own rule, a cell is partly crystallised if its cations' strongest Bragg peak is over half a perfect crystal's. Glassy ones have 0.15 to 0.4 of it, and some lie between.", "The hybrid's gaps of these glasses can miss those of real films by about 2 eV either way. Silica's is 9.9 eV against a measured 8.9 (Afanas'ev and Stesmans, 2000)."], "this_stack": {"electron_barrier_ev": 1.95, "hole_barrier_ev": 3.466, "r2scan_gap_at_one_k_point_ev": 1.155}, "mean_of_all_stacks": {"electron_barrier_ev": 1.841, "hole_barrier_ev": 3.574, "percent_with_a_gap": 100.0}, "partly_crystallised": false, "strongest_bragg_peak_of_the_cations": 0.22, "mean_atom_of_the_channel_faces": {"bonds_to_insulator_anions": 1.938, "bonds_to_insulator_cations": 0.0, "bonds_along_the_face": 0.0, "share_with_under_four_bonds": 0.125}, "largest_force_left_ev_angstrom": 0.124, "quench_ps": 14.1, "structure_from_learned_potential": {"lattice_angstrom": [[12.272, 0.0, 0.0], [0.0, 12.272, 0.0], [0.0, 0.0, 33.894]], "sites_fractional": [["Ga", 0.0295, 0.0347, 0.4504], ["Ga", 0.2178, 0.2092, 0.438], ["Ga", 0.9704, 0.4724, 0.4464], ["Ga", 0.2805, 0.771, 0.4614], ["Ga", 0.4896, 0.951, 0.4687], ["Ga", 0.7862, 0.2813, 0.4526], ["Ga", 0.5395, 0.5301, 0.4543], ["Ga", 0.7337, 0.7481, 0.4516], ["Sb", 0.1238, 0.3759, 0.4044], ["Sb", 0.3919, 0.1111, 0.4134], ["Sb", 0.1327, 0.8734, 0.412], ["Sb", 0.3789, 0.6265, 0.4128], ["Sb", 0.6324, 0.3785, 0.4089], ["Sb", 0.8777, 0.1297, 0.4072], ["Sb", 0.6169, 0.8799, 0.4082], ["Sb", 0.8713, 0.6289, 0.407], ["Ga", 0.9989, 0.2491, 0.3603], ["Ga", 0.2548, 0.9998, 0.3649], ["Ga", 0.0045, 0.753, 0.3642], ["Ga", 0.2554, 0.5045, 0.3633], ["Ga", 0.4998, 0.2485, 0.3651], ["Ga", 0.7496, 0.0016, 0.3634], ["Ga", 0.4986, 0.7491, 0.3631], ["Ga", 0.7506, 0.5025, 0.3616], ["Sb", 0.125, 0.125, 0.3168], ["Sb", 0.375, 0.375, 0.3168], ["Sb", 0.125, 0.625, 0.3168], ["Sb", 0.375, 0.875, 0.3168], ["Sb", 0.625, 0.125, 0.3168], ["Sb", 0.875, 0.375, 0.3168], ["Sb", 0.625, 0.625, 0.3168], ["Sb", 0.875, 0.875, 0.3168], ["Ga", 0.0, 0.0, 0.2716], ["Ga", 0.25, 0.25, 0.2716], ["Ga", 0.0, 0.5, 0.2716], ["Ga", 0.25, 0.75, 0.2716], ["Ga", 0.5, 0.0, 0.2716], ["Ga", 0.75, 0.25, 0.2716], ["Ga", 0.5, 0.5, 0.2716], ["Ga", 0.75, 0.75, 0.2716], ["Sb", 0.125, 0.375, 0.2263], ["Sb", 0.375, 0.125, 0.2263], ["Sb", 0.125, 0.875, 0.2263], ["Sb", 0.375, 0.625, 0.2263], ["Sb", 0.625, 0.375, 0.2263], ["Sb", 0.875, 0.125, 0.2263], ["Sb", 0.625, 0.875, 0.2263], ["Sb", 0.875, 0.625, 0.2263], ["Ga", 0.0, 0.25, 0.181], ["Ga", 0.25, 0.0, 0.181], ["Ga", 0.0, 0.75, 0.181], ["Ga", 0.25, 0.5, 0.181], ["Ga", 0.5, 0.25, 0.181], ["Ga", 0.75, 0.0, 0.181], ["Ga", 0.5, 0.75, 0.181], ["Ga", 0.75, 0.5, 0.181], ["Sb", 0.125, 0.125, 0.1358], ["Sb", 0.375, 0.375, 0.1358], ["Sb", 0.125, 0.625, 0.1358], ["Sb", 0.375, 0.875, 0.1358], ["Sb", 0.625, 0.125, 0.1358], ["Sb", 0.875, 0.375, 0.1358], ["Sb", 0.625, 0.625, 0.1358], ["Sb", 0.875, 0.875, 0.1358], ["Ga", 0.0039, 0.0005, 0.0921], ["Ga", 0.2477, 0.2545, 0.0904], ["Ga", 0.9973, 0.5059, 0.0882], ["Ga", 0.2517, 0.748, 0.0898], ["Ga", 0.5042, 0.9959, 0.0936], ["Ga", 0.744, 0.2573, 0.0913], ["Ga", 0.5012, 0.5007, 0.0868], ["Ga", 0.7481, 0.7464, 0.0879], ["Sb", 0.1209, 0.3744, 0.0434], ["Sb", 0.3801, 0.12, 0.0509], ["Sb", 0.1266, 0.8777, 0.0458], ["Sb", 0.3831, 0.6394, 0.0402], ["Sb", 0.6286, 0.3736, 0.0395], ["Sb", 0.8819, 0.1368, 0.0524], ["Sb", 0.6151, 0.874, 0.0456], ["Sb", 0.8762, 0.6319, 0.0391], ["Ga", 0.9736, 0.2647, 0.9994], ["Ga", 0.2815, 0.9782, 0.0053], ["Ga", 0.9626, 0.8113, 0.0008], ["Ga", 0.2125, 0.5434, 0.0101], ["Ga", 0.536, 0.1937, 0.0053], ["Ga", 0.7567, 0.0063, 0.0141], ["Ga", 0.483, 0.7871, 0.989], ["Ga", 0.7897, 0.4666, 0.9949], ["O", 0.6295, 0.6733, 0.9941], ["O", 0.8159, 0.4556, 0.8697], ["O", 0.4107, 0.572, 0.7497], ["O", 0.6093, 0.4014, 0.8468], ["O", 0.8562, 0.8939, 0.5685], ["O", 0.7594, 0.7663, 0.927], ["O", 0.0449, 0.5625, 0.6792], ["O", 0.0905, 0.3431, 0.5507], ["O", 0.2389, 0.005, 0.8939], ["O", 0.5619, 0.2532, 0.5637], ["O", 0.7006, 0.44, 0.6792], ["Ta", 0.6817, 0.4409, 0.8933], ["Ta", 0.4586, 0.2001, 0.7998], ["O", 0.4023, 0.3592, 0.6953], ["O", 0.5748, 0.9854, 0.5089], ["Ta", 0.9744, 0.8046, 0.8365], ["Y", 0.0314, 0.8656, 0.6087], ["Ta", 0.5306, 0.4298, 0.6823], ["Y", 0.3599, 0.9464, 0.7333], ["Ta", 0.9139, 0.8629, 0.5184], ["Y", 0.8145, 0.0687, 0.6353], ["O", 0.0452, 0.8086, 0.5467], ["Ta", 0.8744, 0.2324, 0.7059], ["Y", 0.8768, 0.9086, 0.922], ["O", 0.2836, 0.4783, 0.5547], ["Y", 0.6645, 0.9073, 0.5526], ["O", 0.6112, 0.8746, 0.6151], ["Ta", 0.2307, 0.9325, 0.8417], ["O", 0.8096, 0.565, 0.5315], ["Y", 0.1151, 0.6953, 0.9214], ["Ta", 0.6021, 0.9387, 0.6668], ["O", 0.7644, 0.905, 0.6724], ["O", 0.8232, 0.1769, 0.8419], ["O", 0.1769, 0.9808, 0.7148], ["O", 0.4101, 0.0996, 0.7638], ["O", 0.1257, 0.8297, 0.8595], ["O", 0.8651, 0.902, 0.8529], ["Ta", 0.6563, 0.6671, 0.9416], ["O", 0.9626, 0.7078, 0.8798], ["O", 0.8105, 0.022, 0.7848], ["Y", 0.7082, 0.0349, 0.8435], ["O", 0.8349, 0.5909, 0.7226], ["O", 0.1306, 0.3587, 0.7245], ["O", 0.7974, 0.3262, 0.5661], ["O", 0.0153, 0.82, 0.95], ["O", 0.9337, 0.7249, 0.6374], ["O", 0.032, 0.9271, 0.7998], ["Y", 0.0196, 0.5866, 0.743], ["O", 0.605, 0.1736, 0.8123], ["O", 0.4309, 0.0243, 0.5891], ["O", 0.3226, 0.0938, 0.6518], ["O", 0.6469, 0.6357, 0.4721], ["O", 0.5473, 0.3579, 0.6337], ["Ta", 0.6421, 0.1447, 0.9284], ["O", 0.9436, 0.9087, 0.7253], ["O", 0.3884, 0.9053, 0.9738], ["O", 0.4854, 0.8173, 0.7605], ["O", 0.4419, 0.9318, 0.6733], ["O", 0.62, 0.9, 0.8206], ["Y", 0.4567, 0.1842, 0.6198], ["O", 0.8561, 0.9204, 0.9874], ["O", 0.8859, 0.3761, 0.476], ["O", 0.4913, 0.1618, 0.9531], ["O", 0.7659, 0.2894, 0.746], ["O", 0.6166, 0.0806, 0.6486], ["O", 0.1944, 0.9489, 0.6172], ["O", 0.2479, 0.8856, 0.7856], ["O", 0.0129, 0.0341, 0.8968], ["O", 0.1074, 0.7504, 0.7434], ["Ta", 0.4802, 0.6881, 0.7166], ["O", 0.7584, 0.0536, 0.913], ["Y", 0.4627, 0.4255, 0.5659], ["Ta", 0.215, 0.2419, 0.8431], ["O", 0.6235, 0.7226, 0.5536], ["Y", 0.9666, 0.5448, 0.8473], ["Ta", 0.0703, 0.6668, 0.5154], ["O", 0.2195, 0.6976, 0.5085], ["O", 0.0604, 0.2631, 0.8312], ["O", 0.1476, 0.2677, 0.6269], ["O", 0.0402, 0.531, 0.4905], ["O", 0.2189, 0.2878, 0.7859], ["O", 0.7302, 0.518, 0.9462], ["Y", 0.7526, 0.4477, 0.6187], ["O", 0.943, 0.6908, 0.8023], ["O", 0.1022, 0.5317, 0.8893], ["O", 0.288, 0.6497, 0.8975], ["O", 0.1393, 0.623, 0.9767], ["O", 0.7376, 0.4753, 0.7865], ["Ta", 0.204, 0.3696, 0.5849], ["O", 0.5364, 0.4952, 0.5077], ["O", 0.9709, 0.7433, 0.4831], ["O", 0.435, 0.5796, 0.5952], ["Ta", 0.0817, 0.8974, 0.7463], ["O", 0.5832, 0.6817, 0.8253], ["O", 0.3715, 0.5933, 0.8289], ["Y", 0.1398, 0.1019, 0.6538], ["Y", 0.0527, 0.3778, 0.6644], ["O", 0.3658, 0.8718, 0.8578], ["O", 0.7178, 0.2154, 0.4947], ["O", 0.2584, 0.3915, 0.8537], ["Ta", 0.7015, 0.2176, 0.5487], ["O", 0.2392, 0.0646, 0.9631], ["Ta", 0.6623, 0.5901, 0.5301], ["Y", 0.3032, 0.412, 0.7444], ["O", 0.4405, 0.345, 0.7854], ["O", 0.7146, 0.6227, 0.6341], ["O", 0.9128, 0.393, 0.7136], ["O", 0.7536, 0.8097, 0.7556], ["O", 0.9826, 0.0222, 0.6324], ["Ta", 0.2389, 0.5467, 0.8587], ["O", 0.036, 0.5943, 0.5631], ["O", 0.3425, 0.7584, 0.7155], ["O", 0.606, 0.6483, 0.7494], ["Y", 0.9706, 0.0983, 0.8243], ["O", 0.3447, 0.2957, 0.5889], ["Ta", 0.3494, 0.9447, 0.6233], ["Y", 0.2846, 0.649, 0.5819], ["Y", 0.5548, 0.6931, 0.6167], ["Y", 0.4524, 0.7097, 0.8725], ["O", 0.6687, 0.295, 0.9164], ["Ta", 0.0641, 0.3188, 0.7727], ["O", 0.9339, 0.4743, 0.6156], ["O", 0.5851, 0.7662, 0.6825], ["O", 0.1915, 0.546, 0.7511], ["O", 0.5891, 0.5721, 0.8977], ["O", 0.1596, 0.485, 0.6204], ["O", 0.8218, 0.087, 0.7048], ["O", 0.3775, 0.7959, 0.6082], ["O", 0.1285, 0.1328, 0.468], ["Y", 0.3957, 0.0216, 0.9222], ["O", 0.7361, 0.0854, 0.5735], ["O", 0.9954, 0.4484, 0.7905], ["Y", 0.9411, 0.4337, 0.5404], ["O", 0.9572, 0.991, 0.4962], ["O", 0.1512, 0.6197, 0.8229], ["O", 0.1424, 0.7108, 0.6169], ["O", 0.9697, 0.2014, 0.765], ["O", 0.6304, 0.9733, 0.7254], ["Y", 0.7804, 0.7179, 0.6788], ["Ta", 0.7827, 0.9585, 0.7364], ["O", 0.8817, 0.3621, 0.9784], ["Ta", 0.6194, 0.7851, 0.7856], ["O", 0.1809, 0.2206, 0.8981], ["O", 0.5185, 0.7538, 0.9341], ["O", 0.177, 0.0812, 0.8279], ["O", 0.5579, 0.0687, 0.8907], ["O", 0.6681, 0.1115, 0.985], ["Ta", 0.0296, 0.6069, 0.6263], ["Ta", 0.1237, 0.1026, 0.926], ["O", 0.378, 0.8628, 0.4819], ["O", 0.5922, 0.4275, 0.736], ["O", 0.367, 0.1833, 0.8441], ["O", 0.822, 0.2513, 0.6546], ["Ta", 0.7631, 0.4535, 0.7318], ["O", 0.7721, 0.8261, 0.4979], ["O", 0.017, 0.2051, 0.688], ["Y", 0.2716, 0.6831, 0.773], ["Y", 0.5471, 0.5152, 0.793], ["Y", 0.7389, 0.3017, 0.8106], ["O", 0.6323, 0.4988, 0.5738], ["O", 0.49, 0.5777, 0.6739], ["O", 0.0385, 0.1751, 0.9628]]}, "structure_after_r2scan": {"lattice_angstrom": [[12.272, 0.0, 0.0], [0.0, 12.272, 0.0], [0.0, 0.0, 33.894]], "sites_fractional": [["Ga", 0.0266, 0.0321, 0.4487], ["Ga", 0.215, 0.2089, 0.4385], ["Ga", 0.9653, 0.4656, 0.4439], ["Ga", 0.2773, 0.7683, 0.46], ["Ga", 0.4838, 0.953, 0.4663], ["Ga", 0.7815, 0.2741, 0.4496], ["Ga", 0.5319, 0.5247, 0.4505], ["Ga", 0.7282, 0.7408, 0.4484], ["Sb", 0.1229, 0.3737, 0.4037], ["Sb", 0.3891, 0.1125, 0.4139], ["Sb", 0.1309, 0.8719, 0.4118], ["Sb", 0.375, 0.6259, 0.4112], ["Sb", 0.6307, 0.376, 0.4071], ["Sb", 0.877, 0.1265, 0.4052], ["Sb", 0.614, 0.8785, 0.4074], ["Sb", 0.8701, 0.6263, 0.4061], ["Ga", 0.9985, 0.2479, 0.3594], ["Ga", 0.2542, 0.9995, 0.3649], ["Ga", 0.0039, 0.752, 0.3638], ["Ga", 0.2536, 0.5029, 0.3624], ["Ga", 0.4982, 0.2468, 0.3643], ["Ga", 0.7472, 0.9989, 0.3626], ["Ga", 0.4974, 0.748, 0.3624], ["Ga", 0.7493, 0.5013, 0.3607], ["Sb", 0.125, 0.125, 0.3168], ["Sb", 0.375, 0.375, 0.3168], ["Sb", 0.125, 0.625, 0.3168], ["Sb", 0.375, 0.875, 0.3168], ["Sb", 0.625, 0.125, 0.3168], ["Sb", 0.875, 0.375, 0.3168], ["Sb", 0.625, 0.625, 0.3168], ["Sb", 0.875, 0.875, 0.3168], ["Ga", 0.0, 0.0, 0.2716], ["Ga", 0.25, 0.25, 0.2716], ["Ga", 0.0, 0.5, 0.2716], ["Ga", 0.25, 0.75, 0.2716], ["Ga", 0.5, 0.0, 0.2716], ["Ga", 0.75, 0.25, 0.2716], ["Ga", 0.5, 0.5, 0.2716], ["Ga", 0.75, 0.75, 0.2716], ["Sb", 0.125, 0.375, 0.2263], ["Sb", 0.375, 0.125, 0.2263], ["Sb", 0.125, 0.875, 0.2263], ["Sb", 0.375, 0.625, 0.2263], ["Sb", 0.625, 0.375, 0.2263], ["Sb", 0.875, 0.125, 0.2263], ["Sb", 0.625, 0.875, 0.2263], ["Sb", 0.875, 0.625, 0.2263], ["Ga", 0.0, 0.25, 0.181], ["Ga", 0.25, 0.0, 0.181], ["Ga", 0.0, 0.75, 0.181], ["Ga", 0.25, 0.5, 0.181], ["Ga", 0.5, 0.25, 0.181], ["Ga", 0.75, 0.0, 0.181], ["Ga", 0.5, 0.75, 0.181], ["Ga", 0.75, 0.5, 0.181], ["Sb", 0.125, 0.125, 0.1358], ["Sb", 0.375, 0.375, 0.1358], ["Sb", 0.125, 0.625, 0.1358], ["Sb", 0.375, 0.875, 0.1358], ["Sb", 0.625, 0.125, 0.1358], ["Sb", 0.875, 0.375, 0.1358], ["Sb", 0.625, 0.625, 0.1358], ["Sb", 0.875, 0.875, 0.1358], ["Ga", 0.004, 0.001, 0.0915], ["Ga", 0.2475, 0.2536, 0.0908], ["Ga", 0.9962, 0.5054, 0.0883], ["Ga", 0.2496, 0.7481, 0.0899], ["Ga", 0.5038, 0.9955, 0.0933], ["Ga", 0.7443, 0.2559, 0.0908], ["Ga", 0.5013, 0.499, 0.0866], ["Ga", 0.7458, 0.746, 0.0879], ["Sb", 0.1175, 0.3695, 0.0438], ["Sb", 0.3747, 0.1153, 0.05], ["Sb", 0.1205, 0.8719, 0.0445], ["Sb", 0.379, 0.6361, 0.0404], ["Sb", 0.6237, 0.3662, 0.0377], ["Sb", 0.8798, 0.1345, 0.0505], ["Sb", 0.6109, 0.87, 0.0447], ["Sb", 0.8674, 0.6242, 0.0384], ["Ga", 0.9705, 0.2662, 0.9983], ["Ga", 0.2798, 0.9687, 0.0053], ["Ga", 0.9535, 0.799, 0.0009], ["Ga", 0.2109, 0.5357, 0.0112], ["Ga", 0.5308, 0.1848, 0.0041], ["Ga", 0.7538, 0.001, 0.0137], ["Ga", 0.4787, 0.7742, 0.988], ["Ga", 0.7808, 0.4595, 0.9926], ["O", 0.6105, 0.6641, 0.9908], ["O", 0.8007, 0.4414, 0.865], ["O", 0.3969, 0.5581, 0.7461], ["O", 0.5947, 0.3903, 0.8437], ["O", 0.8484, 0.8856, 0.5652], ["O", 0.7412, 0.7555, 0.9237], ["O", 0.0321, 0.5474, 0.6752], ["O", 0.0811, 0.3326, 0.5462], ["O", 0.236, 0.9962, 0.8895], ["O", 0.5507, 0.2427, 0.5581], ["O", 0.6902, 0.4165, 0.6753], ["Ta", 0.6687, 0.4288, 0.8903], ["Ta", 0.447, 0.1849, 0.7958], ["O", 0.3948, 0.343, 0.6905], ["O", 0.5702, 0.9837, 0.5068], ["Ta", 0.9601, 0.7942, 0.8338], ["Y", 0.0177, 0.8529, 0.6059], ["Ta", 0.5205, 0.4169, 0.6774], ["Y", 0.344, 0.9317, 0.7298], ["Ta", 0.9077, 0.8571, 0.5149], ["Y", 0.8026, 0.053, 0.6309], ["O", 0.0371, 0.8009, 0.5439], ["Ta", 0.8619, 0.2189, 0.7004], ["Y", 0.8671, 0.8926, 0.9218], ["O", 0.2736, 0.4679, 0.5505], ["Y", 0.6577, 0.8974, 0.5489], ["O", 0.6001, 0.864, 0.6113], ["Ta", 0.2181, 0.9201, 0.8393], ["O", 0.7998, 0.5547, 0.5279], ["Y", 0.0986, 0.6712, 0.921], ["Ta", 0.5874, 0.9265, 0.6631], ["O", 0.7507, 0.8912, 0.6684], ["O", 0.8132, 0.1619, 0.8368], ["O", 0.1638, 0.9646, 0.7102], ["O", 0.3999, 0.0844, 0.7596], ["O", 0.1103, 0.8214, 0.8561], ["O", 0.8561, 0.8963, 0.8513], ["Ta", 0.6401, 0.6549, 0.9383], ["O", 0.949, 0.6951, 0.8762], ["O", 0.7996, 0.0074, 0.7802], ["Y", 0.6988, 0.0214, 0.8424], ["O", 0.8214, 0.5737, 0.7181], ["O", 0.123, 0.3406, 0.7184], ["O", 0.7842, 0.3148, 0.5613], ["O", 0.9964, 0.7909, 0.9495], ["O", 0.9174, 0.7104, 0.634], ["O", 0.0148, 0.9118, 0.7948], ["Y", 0.005, 0.5739, 0.7386], ["O", 0.5925, 0.1601, 0.8104], ["O", 0.4148, 0.0131, 0.5838], ["O", 0.3117, 0.0819, 0.6471], ["O", 0.6398, 0.6283, 0.4684], ["O", 0.538, 0.349, 0.6279], ["Ta", 0.6328, 0.1326, 0.9268], ["O", 0.9318, 0.8909, 0.721], ["O", 0.3863, 0.8961, 0.9736], ["O", 0.4741, 0.8072, 0.7561], ["O", 0.4272, 0.919, 0.6696], ["O", 0.6136, 0.8862, 0.8174], ["Y", 0.4456, 0.1721, 0.6142], ["O", 0.8499, 0.911, 0.9868], ["O", 0.8807, 0.3685, 0.4731], ["O", 0.4837, 0.1479, 0.9521], ["O", 0.756, 0.276, 0.7431], ["O", 0.5988, 0.0686, 0.6449], ["O", 0.1815, 0.937, 0.613], ["O", 0.2276, 0.8728, 0.7813], ["O", 0.0089, 0.0047, 0.9073], ["O", 0.0955, 0.7332, 0.7382], ["Ta", 0.4668, 0.6747, 0.7132], ["O", 0.7483, 0.0411, 0.9109], ["Y", 0.453, 0.4155, 0.5613], ["Ta", 0.1977, 0.226, 0.8389], ["O", 0.6144, 0.7132, 0.5502], ["Y", 0.9507, 0.5345, 0.8426], ["Ta", 0.0637, 0.6602, 0.5124], ["O", 0.2129, 0.6908, 0.5054], ["O", 0.0446, 0.2486, 0.8239], ["O", 0.1392, 0.2555, 0.6222], ["O", 0.0332, 0.5241, 0.488], ["O", 0.2051, 0.2774, 0.7816], ["O", 0.7163, 0.507, 0.9432], ["Y", 0.7386, 0.4332, 0.6141], ["O", 0.9275, 0.6812, 0.7989], ["O", 0.0836, 0.5153, 0.8851], ["O", 0.271, 0.6302, 0.8945], ["O", 0.1354, 0.6067, 0.9759], ["O", 0.7229, 0.4613, 0.783], ["Ta", 0.1942, 0.3582, 0.5803], ["O", 0.5267, 0.4884, 0.5038], ["O", 0.9652, 0.7375, 0.4799], ["O", 0.4228, 0.5681, 0.5922], ["Ta", 0.0715, 0.8801, 0.7426], ["O", 0.5633, 0.6683, 0.821], ["O", 0.3536, 0.5761, 0.8252], ["Y", 0.1278, 0.0898, 0.6491], ["Y", 0.0424, 0.3649, 0.6596], ["O", 0.3502, 0.8485, 0.8515], ["O", 0.7104, 0.2034, 0.4899], ["O", 0.2411, 0.3753, 0.8508], ["Ta", 0.6903, 0.2049, 0.5437], ["O", 0.2357, 0.0499, 0.9613], ["Ta", 0.6529, 0.5815, 0.5262], ["Y", 0.2922, 0.3958, 0.7393], ["O", 0.4313, 0.3287, 0.7803], ["O", 0.6989, 0.6063, 0.6323], ["O", 0.9025, 0.3774, 0.7095], ["O", 0.7381, 0.7949, 0.7508], ["O", 0.9711, 0.0097, 0.6289], ["Ta", 0.221, 0.5302, 0.8551], ["O", 0.0277, 0.587, 0.5602], ["O", 0.329, 0.7446, 0.7129], ["O", 0.5922, 0.6363, 0.7456], ["Y", 0.9543, 0.0865, 0.8127], ["O", 0.3347, 0.284, 0.5834], ["Ta", 0.336, 0.934, 0.619], ["Y", 0.2709, 0.6347, 0.5804], ["Y", 0.5429, 0.6815, 0.6127], ["Y", 0.4342, 0.6918, 0.8698], ["O", 0.6581, 0.282, 0.9125], ["Ta", 0.0522, 0.3081, 0.7668], ["O", 0.9215, 0.4621, 0.6106], ["O", 0.5692, 0.7538, 0.6783], ["O", 0.1776, 0.5282, 0.747], ["O", 0.575, 0.5602, 0.8943], ["O", 0.1495, 0.4733, 0.6161], ["O", 0.8118, 0.0727, 0.7009], ["O", 0.3647, 0.7841, 0.6051], ["O", 0.1236, 0.1304, 0.4667], ["Y", 0.3892, 0.0087, 0.9216], ["O", 0.7252, 0.0749, 0.5701], ["O", 0.9823, 0.4367, 0.7853], ["Y", 0.9314, 0.4252, 0.5372], ["O", 0.9492, 0.9858, 0.493], ["O", 0.1343, 0.6039, 0.8188], ["O", 0.1283, 0.6999, 0.6155], ["O", 0.9604, 0.1877, 0.7573], ["O", 0.6201, 0.9615, 0.7208], ["Y", 0.7649, 0.7042, 0.6762], ["Ta", 0.7721, 0.9433, 0.7318], ["O", 0.8786, 0.3611, 0.9756], ["Ta", 0.605, 0.7727, 0.7823], ["O", 0.1591, 0.2043, 0.8926], ["O", 0.501, 0.7398, 0.9307], ["O", 0.1591, 0.0667, 0.8235], ["O", 0.5485, 0.0541, 0.8893], ["O", 0.6627, 0.1041, 0.9833], ["Ta", 0.0156, 0.5954, 0.6228], ["Ta", 0.1165, 0.0918, 0.9274], ["O", 0.3749, 0.861, 0.4794], ["O", 0.5808, 0.4198, 0.7316], ["O", 0.3504, 0.1704, 0.8386], ["O", 0.8074, 0.2343, 0.6492], ["Ta", 0.7491, 0.4371, 0.7283], ["O", 0.7654, 0.8188, 0.4947], ["O", 0.0031, 0.1927, 0.6814], ["Y", 0.2558, 0.6653, 0.7696], ["Y", 0.5331, 0.5019, 0.7896], ["Y", 0.7247, 0.2895, 0.8083], ["O", 0.6206, 0.4905, 0.5698], ["O", 0.477, 0.5641, 0.6704], ["O", 0.0399, 0.1759, 0.9628]]}, "definitions": "The barrier for holes is the channel's valence edge less the insulator's, and that for electrons is the insulator's conduction edge less the channel's. By our own rule, the glass's valence edge passes over one filled level for every 20 anions, which in oxides usually puts it 0.2 to 0.7 eV under the highest, and with nitrogen can put it further. Its conduction edge passes over up to as many empty levels that are spread over fewer than ten atoms.", "run_times": ["r²SCAN and HSE06 on the channel's crystal in our DFT code (8 atoms): 64 s on 16 vCPUs (AMD EPYC).", "melt, quench and vibrations of the glass with PET-MAD, 6 runs (96 atoms): 1,339 to 1,531 s each on 4 vCPUs (AMD EPYC).", "r²SCAN relaxation of the glass in our DFT code, 6 runs (96 atoms): 94 to 526 s each on 16 vCPUs (AMD EPYC, Intel Xeon).", "levels of the glass in our DFT code, once with HSE06 and twice with dielectric-dependent PBE0, 6 runs (96 atoms): 187 to 313 s each on 16 vCPUs (AMD EPYC, Intel Xeon).", "melt and quench of the insulator on the channel with PET-MAD, 10 runs (250 atoms): 611 to 1,445 s each on 16 vCPUs (AMD EPYC, Intel Xeon).", "r²SCAN relaxation of the stack in our DFT code, 10 runs (250 atoms): 317 to 1,042 s each on 16 vCPUs (AMD EPYC, Intel Xeon)."]}